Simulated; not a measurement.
{"formula": "AgAl5Se8", "space_group": "C2", "property": "electric field gradients and quadrupole couplings", "method": {"name": "r²SCAN", "program": "dft", "known_error": "In our tests on 74 crystals, 83 quadrupole couplings of various elements lay typically 10% from the measured ones, and within 25% four times in five, though small ones can be far off."}, "notes": ["The gradients are for atoms at rest. Vzz is the tensor's principal value of largest size. A coupling is the size of eQVzz/h, for the isotope's tabulated quadrupole moment Q (Stone, IAEA, INDC(NDS)-0833, 2021). A site's number counts its element's sites in the structure's order.", "The remaining notes are on the crystal's structure and ground state.", "r²SCAN puts Cu's and Ag's filled d levels too high, so such a compound's gap is typically 0.6 to 1.1 eV too narrow, and can close."], "caution": "Some of these results are doubtful; see the notes after them.", "structure": {"cell": {"a": 7.947, "b": 10.951, "c": 7.997, "beta": 90.53}, "sites": [["Ag", "2a", 0, 0, 0], ["Al", "2a", 0, 0.4781, 0], ["Al", "2b", 0, 0.01, 0.5], ["Al", "2b", 0, 0.492, 0.5], ["Al", "4c", 0.2365, 0.2435, 0.2487], ["Se", "4c", 0.0048, 0.6182, 0.7517], ["Se", "4c", 0.018, 0.1365, 0.7348], ["Se", "4c", 0.241, 0.3534, 0.9953], ["Se", "4c", 0.2431, 0.8702, 0.4977]], "relaxed_in": "r²SCAN", "starting_structure": "a guess, made by putting other elements into another crystal's structure, and relaxing or resizing it with learned potentials"}, "values": {"sites": {"Ag": {"Vzz_1e21_V_per_m2": -1.49, "asymmetry": 0.68}, "Al1": {"Vzz_1e21_V_per_m2": -2.0, "asymmetry": 0.88, "Vzz_axis": "along a", "isotope": "27Al", "quadrupole_coupling_size_MHz": 7.08, "highest_NQR_line_MHz": 1.91}, "Al2": {"Vzz_1e21_V_per_m2": 1.79, "asymmetry": 0.96, "Vzz_axis": "along a", "isotope": "27Al", "quadrupole_coupling_size_MHz": 6.35, "highest_NQR_line_MHz": 1.69}, "Al3": {"Vzz_1e21_V_per_m2": 0.81, "asymmetry": 0.33, "Vzz_axis": "along b", "isotope": "27Al", "quadrupole_coupling_size_MHz": 2.88, "highest_NQR_line_MHz": 0.846}, "Al4": {"Vzz_1e21_V_per_m2": -1.74, "asymmetry": 0.71, "Vzz_axis": "at 35° to its shortest bond (to Se)", "isotope": "27Al", "quadrupole_coupling_size_MHz": 6.17, "highest_NQR_line_MHz": 1.71}, "Se1": {"Vzz_1e21_V_per_m2": -19.7, "asymmetry": 0.18}, "Se2": {"Vzz_1e21_V_per_m2": -12.2, "asymmetry": 0.83}, "Se3": {"Vzz_1e21_V_per_m2": -15.4, "asymmetry": 0.76}, "Se4": {"Vzz_1e21_V_per_m2": -19.0, "asymmetry": 0.29}}}, "ground_state": {"method": "r²SCAN", "program": "dft", "energy_above_hull_meV_per_atom": 9, "magnetic_order": "none"}, "notes_on_the_results": {"notes": ["By Löwdin's projections, Al1's p orbital along the axis of Vzz holds 0.57 electrons, and the two across it 0.53 each on average; Al2's p orbital along the axis of Vzz holds 0.53 electrons, and the two across it 0.56 each on average; Al4's p orbital along the axis of Vzz holds 0.57 electrons, and the two across it 0.54 each on average. These counts move charge from anions to cations, so they compare only between sites with like neighbours, and to about 0.03 electron. In our tests an imbalance of under 0.2 electron followed the gradient poorly.", "Where the asymmetry is near 1, Vzz's sign and axis say little."]}, "run_times": {"this_property": ["r²SCAN single point with electric field gradients (14 atoms, 128 k-points): 13 s on 16 vCPUs (AMD EPYC).", "r²SCAN single point (14 atoms, 128 k-points): 20 s on 16 vCPUs (AMD EPYC).", "Together these used 8.8 vCPU-minutes."]}}